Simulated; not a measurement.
{"formula": "BiClF8", "space_group": "P-1", "property": "relaxed structure and formation energy", "method": {"name": "r²SCAN+rVV10", "program": "dft", "known_error": "On crystals of molecules or chains in our tests, it missed measured formation enthalpies by 0.07 eV per atom and volumes by 3% on average; but in 131 F-rich crystals, r²SCAN+rVV10, mostly without a U, made every volume smaller than the measured one, by 6% on average. Its competing phases and elements may have used any of our builds. Put on one zero, their energies agreed within 0.13 meV per atom in nine of ten, but about one magnetic run in fifty ended in another state."}, "notes": ["The values with spin–orbit coupling rest on a further run, with no atom moved. All the others leave it out. In our tests on four compounds of Pb, formation energies lay 0.12 eV per atom below measured enthalpies on average without the coupling, and 0.03 below with it.", "The hull is built from a list of measured and predicted phases of these elements, in the same method. Most of those were relaxed by a learned potential and then loosely by DFT, which in a few left the potential's cell as it was.", "Without spin–orbit coupling, which lowers free atoms of Tl, Pb, Bi and Po, the cohesive energy is too high.", "The cohesive energy is relative to free atoms, and not to free molecules.", "A label such as Bi1 counts that element's sites, in the structure's order.", "The formation energy is relative to rhombohedral Bi, Cl₂ molecules and F₂ molecules.", "In a crystal of molecules, the gap in r²SCAN+rVV10 was typically 35 to 45% narrower than by G₀W₀ in our tests."], "structure": {"cell": {"a": 4.977, "b": 5.603, "c": 10.433, "alpha": 91.2, "beta": 96.14, "gamma": 93.53}, "sites": [["Bi", "1a", 0, 0, 0], ["Bi", "1b", 0, 0, 0.5], ["Cl", "2i", 0.4292, 0.4003, 0.253], ["F", "2i", 0.1103, 0.7134, 0.4099], ["F", "2i", 0.1205, 0.2167, 0.3565], ["F", "2i", 0.1825, 0.8345, 0.1476], ["F", "2i", 0.1908, 0.3238, 0.0669], ["F", "2i", 0.2971, 0.9395, 0.8936], ["F", "2i", 0.3579, 0.0431, 0.605], ["F", "2i", 0.3572, 0.4623, 0.8274], ["F", "2i", 0.3993, 0.5459, 0.6103]], "relaxed_in": "r²SCAN+rVV10", "before_relaxation": {"source": "a measured one from the Crystallography Open Database", "space_group": "P-1", "cell": {"a": 5.174, "b": 5.674, "c": 10.552, "alpha": 91.28, "beta": 94.03, "gamma": 92.2}, "sites": [["Bi", "1a", 0, 0, 0], ["Bi", "1b", 0, 0, 0.5], ["Cl", "2i", 0.4269, 0.4042, 0.2512], ["F", "2i", 0.1158, 0.7139, 0.4171], ["F", "2i", 0.1495, 0.2062, 0.369], ["F", "2i", 0.1628, 0.8253, 0.141], ["F", "2i", 0.1845, 0.2945, 0.0733], ["F", "2i", 0.2819, 0.9361, 0.8947], ["F", "2i", 0.3265, 0.0307, 0.6063], ["F", "2i", 0.3958, 0.4624, 0.838], ["F", "2i", 0.4108, 0.5286, 0.6236]]}}, "values": {"formation_energy_eV_per_atom": -1.507, "energy_above_hull_meV_per_atom": 0, "cohesive_energy_eV_per_atom": 2.6, "band_gap_eV": 2.93, "gap_is_direct": true, "least_direct_gap_eV": 2.93, "density_g_per_cm3": 4.56, "volume_Å3_per_atom": 14.43, "magnetic_order": "none", "formation_energy_with_spin_orbit_eV_per_atom": -1.456, "band_gap_with_spin_orbit_eV": 2.95, "least_direct_gap_with_spin_orbit_eV": 2.95, "dimensions_of_bonding": 0, "is_polar": false, "nearest_neighbours_Å": {"Cl–F": 1.59, "Bi–F": 1.98}, "neighbours": {"Bi1 and Bi2": "6 F at 1.98 to 2.07 Å [BiF₆ octahedron, angles 87 to 93°]", "Cl": "4 F (2 at 1.59, 1 at 2.18 and 1 at 2.19 Å, the nearest two 95° apart)", "F1, F3, F5 and F6": "1 Bi at 1.98 to 1.99 Å", "F2 and F4": "1 Bi at 2.06 to 2.07 Å and 1 Cl at 2.18 to 2.19 Å (Bi–F–Cl 127 to 153°)", "F7 and F8": "1 Cl at 1.59 Å"}, "lowest_mixture_of_other_formulas": [{"formula": "ClF5", "space_group": "Cmc2_1", "share_of_atoms": 0.6, "formation_energy_eV_per_atom": -0.723, "structure_is_from": "the Materials Project"}, {"formula": "BiF3", "space_group": "Pnma", "share_of_atoms": 0.4, "formation_energy_eV_per_atom": -2.671, "structure_is_from": "the Materials Project"}], "energy_above_that_mixture_meV_per_atom": -5}, "measured": ["Measured at an unlisted temperature: a = 5.174 Å, b = 5.674 Å, c = 10.552 Å, α = 91.28°, β = 94.03° and γ = 92.20° (Zhurnal Neorganicheskoi Khimii 37, 86, 1992; COD 1536706). The relaxed volume is 6.5% smaller. In the measured cell, the relaxed fractional coordinates put every atom within 0.23 Å of its measured place. One Cl atom's 2 nearest F in the measured crystal lie at a mean of 1.55 Å, and in the relaxed one the same atoms lie at a mean of 1.59 Å. One Bi atom's 6 nearest F in the measured crystal lie at a mean of 1.97 Å, and in the relaxed one the same atoms lie at a mean of 2.01 Å. Either the calculation or the measurement may be at fault, since published coordinates are often much less sure than the cell.", "Measured: volume 15.43 Å³/atom (diffraction)."], "notes_on_the_results": {"notes": ["DFT reaches this structure both by itself and after a learned potential has taken the relaxation's first steps. No distortion of lower symmetry was looked for, except any that an order of spins or orbitals brings, so the crystal may be unstable against one.", "Its volume ends 6% smaller than in the measured structure from which it began. The calculation leaves out thermal and zero-point expansion.", "Through its 6 F, each Bi shares corners with 2 Cl. Through its 4 F, Cl shares corners with 2 Bi.", "The strongest bonds, judged by their lengths, form separate BiF₆ and ClF₂ groups, and the shortest contact between those is Cl–F at 2.18 Å.", "An estimate puts this formula's other structure higher. It rests on a stored DFT result in the DFT code's r²SCAN, shifted by a fit to the scale of the DFT code's r²SCAN+rVV10. Only the shift depends on a structure that a learned potential relaxed.", "No moments survive from a start with parallel spins.", "The band gap is direct, at Γ. The valence bands are as high at a point near k = (0.1, 0.13, 0.32), to within 0.01 eV. Here k is in the reciprocal axes of the conventional cell."]}, "run_times": {"relaxation_and_ground_state": ["r²SCAN+rVV10 single point, 3 runs (20 atoms): from 9 s (24 k-points) to 24 s (32 k-points, spin-polarised) on 4 vCPUs, summing to 55 s.", "r²SCAN+rVV10 relaxation, 3 runs (20 atoms): from 18 s (24 k-points, 5 steps) to 49 s (32 k-points, 10 steps) on 4 vCPUs, summing to 1.9 min.", "r²SCAN+rVV10 relaxation (20 atoms, 144 k-points, 2 steps): 16 s on 16 vCPUs (AMD EPYC).", "r²SCAN+rVV10 single point with band energies, 2 runs (20 atoms, 32 k-points): 7 s (bands at 23 k-points) and 12 s (bands at 127 k-points) on 16 vCPUs (AMD EPYC).", "r²SCAN+rVV10+SOC single point with band energies (20 atoms, 24 k-points, bands at 13 k-points): 11 s on 16 vCPUs (AMD EPYC).", "Together these used 23 vCPU-minutes."]}}